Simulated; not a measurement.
{"formula": "RhPt2Al3", "space_group": "P4/mmm", "property": "electric field gradients and quadrupole couplings", "method": {"name": "r²SCAN", "program": "dft", "known_error": "These runs use's own PAW data, which differ from the ground state's."}, "notes": ["The gradients are for atoms at rest. Vzz is the tensor's principal value of largest size. A coupling is the size of eQVzz/h, for the isotope's tabulated quadrupole moment Q (Stone, IAEA, INDC(NDS)-0833, 2021). A site's number counts its element's sites in the structure's order.", "Spin–orbit coupling is left out, which can move the gradients at and beside Pt. In our tests it moved some heavy elements' by next to nothing, and Bi's in Bi₂Se₃ by over half.", "We haven't compared a gradient at Pt with measurement, so the known error doesn't cover it."], "caution": "Some of these results are doubtful; see the notes after them.", "values": {"sites": {"Rh": {"Vzz_1e21_V_per_m2": 4.26, "asymmetry": 0.0}, "Pt": {"Vzz_1e21_V_per_m2": 4.96, "asymmetry": 0.0, "Vzz_axis": "along c"}, "Al1": {"Vzz_1e21_V_per_m2": -0.42, "asymmetry": 0.0, "isotope": "27Al", "quadrupole_coupling_size_MHz": 1.5, "highest_NQR_line_MHz": 0.451}, "Al2": {"Vzz_1e21_V_per_m2": -0.09, "asymmetry": 0.0, "isotope": "27Al", "quadrupole_coupling_size_MHz": 0.33, "highest_NQR_line_MHz": 0.099}}}, "structure": {"cell": {"a": 2.94, "c": 9.731}, "sites": [["Rh", "1a", 0, 0, 0], ["Pt", "2g", 0, 0, 0.3276], ["Al", "1d", 0.5, 0.5, 0.5], ["Al", "2h", 0.5, 0.5, 0.1577]], "relaxed_in": "r²SCAN", "starting_structure": "a calculated one from the Alexandria database"}, "ground_state": {"method": "r²SCAN", "program": "dft", "energy_above_hull_meV_per_atom": 96, "magnetic_order": "none"}, "notes_on_the_results": {"notes": ["By Löwdin's projections in the DFT code, Pt's d orbitals hold 9.08 electrons, and dxy + dx²−y² − (dxz + dyz)/2 − dz² is −0.04, with z along the axis of Vzz. These counts move charge from anions to cations, so they compare only between sites with like neighbours, and to about 0.03 electron. A positive imbalance makes Vzz more positive, but uneven p orbitals, which aren't counted, often outweigh it.", "The gradient at Pt is what is left of large parts that cancel.", "At Rh, Al1 and Al2, a coarser mesh of k-points may change the gradient by up to a quarter, or by 0.04 × 10²¹ V/m² where it is small."]}, "run_times": {"this_property": ["r²SCAN single point with electric field gradients (6 atoms, 4,704 k-points): 54 s on 4 vCPUs (Intel Xeon).", "r²SCAN single point with electric field gradients on a coarser k-mesh as a check (6 atoms, 2,250 k-points): 14 s on 4 vCPUs (Intel Xeon).", "r²SCAN single point (6 atoms, 1,014 k-points): 15 s on 4 vCPUs (AMD EPYC).", "Together these used 5.5 vCPU-minutes."]}}